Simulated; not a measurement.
{"material": "amorphous Si₁O₀.₄₄N₁.₀₄ on Si", "family": "amorphous insulators on silicon, germanium and other cubic channels", "design": {"channel": "Si", "host": "Si", "guest": null, "share": 0.4, "nitrogen": 0.7}, "what": "one periodic stack of amorphous Si₁O₀.₄₄N₁.₀₄ and Si(001), with two interfaces", "formula": "N70O29Si147", "method": "A stack is periodic, with two abrupt interfaces on Si(001), and has no native oxide, interlayer, hydrogen or fixed charge. The insulator has just enough extra anions to take the electrons of the faces' cut bonds. The insulator was melted and quenched between the faces by the learned potential PET-MAD, with every mass set to 25 u, under restraints that keep the channel whole, its back bonds free of anions, the anions apart and the film unpolarised. Then r²SCAN relaxed it for up to about eight steps at one k-point, with the channel's inner planes held, and lined up the two sides by the potentials at their atoms. The insulator's edges are medians over 5 cells of the glass alone, which PET-MAD quenched and r²SCAN relaxed. They are from PBE0 with 1/ε∞ of exact exchange, in one snapshot of PET-MAD's zero-point and 300 K vibrations. The channel's edges are HSE06's at r²SCAN's lattice, with the valence edge raised as spin–orbit coupling raises r²SCAN's. The code is our DFT code, but for the channel's lattice and spin–orbit shift and the glass's ε∞, which are VASP's.", "check_against_measurements": {"summary": "This method failed its check, against internal photoemission from one group on 12 channels and photoemission from seven groups on silicon. Between channels, a change in the insulator's conduction edge over the channel's valence edge was 0.68 eV off (root mean square), where 0.5 was allowed and predicting no change gives 0.70. A change of insulator was 0.69 eV off for electrons, against 0.64, and 0.87 for holes, against 0.92. Without silica, both were about twice as far off as predicting no change. Against internal photoemission, the conduction edges of insulators other than silica lay 0.5 eV too low on silicon, on average, and 0.5 eV too high on germanium. Barriers for holes were 0.7 eV too high on average, and Al₂O₃'s and HfO₂'s on silicon 0.9 to 2.3 eV too high. Nine of the alloy channels weren't compared, SiGe among them. The channel's gap, which the barrier for electrons subtracts, is unchecked, as are the density, the permittivity and the bonds.", "properties": {}}, "caveats": ["The potential feels no long-range field, and it sets where the ions near the interface end up, and so the interface's dipole. Melting eight pairs again in r²SCAN moved their mean barriers by up to 0.7 eV, and the standard errors leave that out.", "A stack has a gap if r²SCAN gives it over 0.3 eV at its one k-point. The others are averaged in, and the mean is unsound if they are the majority.", "By our own rule, a cell is partly crystallised if its cations' strongest Bragg peak is over half a perfect crystal's. Glassy ones have 0.15 to 0.4 of it, and some lie between.", "The hybrid's gaps of these glasses can miss those of real films by about 2 eV either way. Silica's is 9.9 eV against a measured 8.9 (Afanas'ev and Stesmans, 2000)."], "against_photoemission": "This very pair wasn't compared. In the check's Si₀.₅₇Hf₀.₄₃O₁.₂₆N₀.₄₉ on Si, the insulator's conduction edge over the channel's valence edge is 0.38 eV above one group's measured value, and the barrier for holes is 0.60 eV above one group's measured value. Nitrogen moves the valence edge, and this design may miss by another amount.", "this_stack": {"electron_barrier_ev": null, "hole_barrier_ev": null, "r2scan_gap_at_one_k_point_ev": 0.04}, "mean_of_all_stacks": {"electron_barrier_ev": null, "hole_barrier_ev": null, "percent_with_a_gap": 20.0}, "partly_crystallised": false, "strongest_bragg_peak_of_the_cations": 0.201, "mean_atom_of_the_channel_faces": {"bonds_to_insulator_anions": 2.0, "bonds_to_insulator_cations": 0.25, "bonds_along_the_face": 0.0, "share_with_under_four_bonds": 0.0}, "largest_force_left_ev_angstrom": 0.126, "quench_ps": 13.8, "structure_from_learned_potential": {"lattice_angstrom": [[10.88, 0.0, 0.0], [0.0, 10.88, 0.0], [0.0, 0.0, 31.112]], "sites_fractional": [["Si", 0.9903, 0.979, 0.4448], ["Si", 0.2738, 0.2977, 0.4384], ["Si", 0.9605, 0.508, 0.4385], ["Si", 0.2841, 0.7612, 0.4473], ["Si", 0.4723, 0.9896, 0.4319], ["Si", 0.7833, 0.2746, 0.4325], ["Si", 0.4871, 0.4824, 0.4342], ["Si", 0.7764, 0.7793, 0.4318], ["Si", 0.1265, 0.4028, 0.3964], ["Si", 0.3665, 0.1404, 0.3933], ["Si", 0.1356, 0.8723, 0.4002], ["Si", 0.3786, 0.6309, 0.3949], ["Si", 0.6287, 0.3736, 0.3913], ["Si", 0.8932, 0.1236, 0.3952], ["Si", 0.6231, 0.8828, 0.3917], ["Si", 0.871, 0.634, 0.387], ["Si", 0.0117, 0.2575, 0.3519], ["Si", 0.2482, 0.0013, 0.3518], ["Si", 0.0107, 0.7561, 0.3504], ["Si", 0.253, 0.5103, 0.3496], ["Si", 0.5018, 0.2493, 0.349], ["Si", 0.7562, 0.0069, 0.3506], ["Si", 0.5038, 0.7508, 0.3496], ["Si", 0.7483, 0.5014, 0.3476], ["Si", 0.125, 0.125, 0.306], ["Si", 0.375, 0.375, 0.306], ["Si", 0.125, 0.625, 0.306], ["Si", 0.375, 0.875, 0.306], ["Si", 0.625, 0.125, 0.306], ["Si", 0.875, 0.375, 0.306], ["Si", 0.625, 0.625, 0.306], ["Si", 0.875, 0.875, 0.306], ["Si", 0.0, 0.0, 0.2623], ["Si", 0.25, 0.25, 0.2623], ["Si", 0.0, 0.5, 0.2623], ["Si", 0.25, 0.75, 0.2623], ["Si", 0.5, 0.0, 0.2623], ["Si", 0.75, 0.25, 0.2623], ["Si", 0.5, 0.5, 0.2623], ["Si", 0.75, 0.75, 0.2623], ["Si", 0.125, 0.375, 0.2186], ["Si", 0.375, 0.125, 0.2186], ["Si", 0.125, 0.875, 0.2186], ["Si", 0.375, 0.625, 0.2186], ["Si", 0.625, 0.375, 0.2186], ["Si", 0.875, 0.125, 0.2186], ["Si", 0.625, 0.875, 0.2186], ["Si", 0.875, 0.625, 0.2186], ["Si", 0.0, 0.25, 0.1748], ["Si", 0.25, 0.0, 0.1748], ["Si", 0.0, 0.75, 0.1748], ["Si", 0.25, 0.5, 0.1748], ["Si", 0.5, 0.25, 0.1748], ["Si", 0.75, 0.0, 0.1748], ["Si", 0.5, 0.75, 0.1748], ["Si", 0.75, 0.5, 0.1748], ["Si", 0.125, 0.125, 0.1311], ["Si", 0.375, 0.375, 0.1311], ["Si", 0.125, 0.625, 0.1311], ["Si", 0.375, 0.875, 0.1311], ["Si", 0.625, 0.125, 0.1311], ["Si", 0.875, 0.375, 0.1311], ["Si", 0.625, 0.625, 0.1311], ["Si", 0.875, 0.875, 0.1311], ["Si", 0.0005, 0.9948, 0.086], ["Si", 0.2403, 0.2613, 0.0882], ["Si", 0.9994, 0.5026, 0.0824], ["Si", 0.2504, 0.7448, 0.0843], ["Si", 0.4976, 0.9964, 0.089], ["Si", 0.7548, 0.2487, 0.087], ["Si", 0.5003, 0.5037, 0.0862], ["Si", 0.7474, 0.748, 0.0863], ["Si", 0.1329, 0.3846, 0.0355], ["Si", 0.3661, 0.1265, 0.0519], ["Si", 0.1182, 0.8626, 0.041], ["Si", 0.3726, 0.6157, 0.0377], ["Si", 0.6348, 0.3819, 0.0451], ["Si", 0.8728, 0.1187, 0.0418], ["Si", 0.6075, 0.8603, 0.0439], ["Si", 0.8635, 0.6247, 0.0388], ["Si", 0.0223, 0.2278, 0.9998], ["Si", 0.2327, 0.0179, 0.0067], ["Si", 0.9951, 0.7313, 0.9924], ["Si", 0.2992, 0.4677, 0.9849], ["Si", 0.4992, 0.25, 0.0132], ["Si", 0.7049, 0.0141, 0.0066], ["Si", 0.5085, 0.7202, 0.9914], ["Si", 0.7268, 0.5128, 0.9904], ["O", 0.3796, 0.8427, 0.8069], ["N", 0.2054, 0.3587, 0.6082], ["N", 0.4956, 0.4586, 0.5635], ["Si", 0.6265, 0.1455, 0.5045], ["N", 0.5659, 0.6862, 0.7882], ["O", 0.4842, 0.0539, 0.8129], ["N", 0.4572, 0.9726, 0.5553], ["Si", 0.1792, 0.7599, 0.5369], ["O", 0.921, 0.8494, 0.7329], ["Si", 0.8549, 0.3178, 0.9252], ["O", 0.1277, 0.6212, 0.5576], ["N", 0.0489, 0.2115, 0.5576], ["N", 0.0175, 0.2448, 0.7933], ["Si", 0.8654, 0.771, 0.6937], ["Si", 0.3141, 0.8525, 0.9275], ["Si", 0.5632, 0.9703, 0.6723], ["N", 0.9814, 0.989, 0.7961], ["N", 0.8676, 0.3064, 0.8676], ["Si", 0.3527, 0.0691, 0.9206], ["O", 0.7323, 0.2031, 0.4745], ["N", 0.6068, 0.1397, 0.9949], ["Si", 0.4031, 0.2835, 0.926], ["Si", 0.3195, 0.872, 0.6906], ["Si", 0.2044, 0.2166, 0.6337], ["Si", 0.9393, 0.8391, 0.6], ["Si", 0.4856, 0.9034, 0.5057], ["N", 0.0701, 0.0419, 0.9077], ["Si", 0.7513, 0.2032, 0.8671], ["Si", 0.608, 0.1309, 0.8094], ["O", 0.4844, 0.0935, 0.678], ["N", 0.0375, 0.8052, 0.5202], ["O", 0.6076, 0.6062, 0.9831], ["N", 0.4097, 0.346, 0.9769], ["N", 0.9923, 0.5968, 0.483], ["Si", 0.9699, 0.1159, 0.7711], ["N", 0.2901, 0.4784, 0.6889], ["N", 0.985, 0.9804, 0.5809], ["Si", 0.0045, 0.6036, 0.8374], ["Si", 0.313, 0.0316, 0.5643], ["Si", 0.9765, 0.1251, 0.5995], ["N", 0.661, 0.5034, 0.8555], ["O", 0.4856, 0.6115, 0.7001], ["Si", 0.3395, 0.6083, 0.7144], ["Si", 0.1302, 0.1691, 0.5092], ["O", 0.2827, 0.4799, 0.8418], ["O", 0.7501, 0.573, 0.775], ["Si", 0.1441, 0.6359, 0.9264], ["N", 0.9781, 0.4484, 0.5804], ["Si", 0.4172, 0.1921, 0.647], ["Si", 0.6353, 0.6463, 0.5044], ["N", 0.311, 0.1174, 0.6107], ["Si", 0.7579, 0.5667, 0.894], ["N", 0.585, 0.8698, 0.861], ["Si", 0.7376, 0.1364, 0.719], ["O", 0.8797, 0.3387, 0.6558], ["Si", 0.931, 0.8476, 0.7851], ["O", 0.658, 0.1517, 0.7619], ["N", 0.8893, 0.8622, 0.4581], ["N", 0.7051, 0.001, 0.6956], ["Si", 0.6288, 0.11, 0.9421], ["N", 0.5014, 0.4373, 0.8012], ["N", 0.5551, 0.5278, 0.4818], ["Si", 0.5867, 0.0288, 0.5801], ["Si", 0.4209, 0.6997, 0.8067], ["N", 0.2419, 0.678, 0.4935], ["Si", 0.089, 0.3701, 0.7703], ["N", 0.4515, 0.3956, 0.8916], ["Si", 0.1315, 0.5545, 0.5066], ["N", 0.6236, 0.2528, 0.841], ["Si", 0.3435, 0.4641, 0.7945], ["Si", 0.4819, 0.5755, 0.5993], ["Si", 0.7714, 0.9842, 0.6456], ["N", 0.0562, 0.1735, 0.645], ["N", 0.8278, 0.1198, 0.6237], ["O", 0.566, 0.1639, 0.603], ["N", 0.0269, 0.464, 0.8103], ["N", 0.2756, 0.538, 0.9323], ["O", 0.8781, 0.5951, 0.8652], ["O", 0.2665, 0.1287, 0.5268], ["N", 0.6027, 0.6602, 0.6222], ["N", 0.8963, 0.1596, 0.7226], ["N", 0.8624, 0.8605, 0.6475], ["Si", 0.0286, 0.9009, 0.9156], ["O", 0.6883, 0.5914, 0.5493], ["Si", 0.0142, 0.5977, 0.5998], ["O", 0.1037, 0.6085, 0.8761], ["N", 0.0457, 0.0433, 0.4929], ["O", 0.8731, 0.3866, 0.448], ["N", 0.3936, 0.3776, 0.4635], ["O", 0.1059, 0.2881, 0.8724], ["N", 0.7592, 0.6914, 0.4773], ["Si", 0.5761, 0.7094, 0.6771], ["N", 0.2169, 0.9078, 0.5522], ["O", 0.7284, 0.0629, 0.837], ["O", 0.6861, 0.2418, 0.6857], ["Si", 0.5594, 0.3192, 0.584], ["N", 0.3846, 0.8796, 0.4623], ["O", 0.9809, 0.6729, 0.6927], ["N", 0.9288, 0.8305, 0.954], ["N", 0.7405, 0.2019, 0.9208], ["N", 0.8553, 0.8889, 0.8803], ["N", 0.1677, 0.7965, 0.9211], ["N", 0.715, 0.3538, 0.6019], ["N", 0.4356, 0.6554, 0.8633], ["Si", 0.2582, 0.4896, 0.6341], ["N", 0.161, 0.4092, 0.5175], ["Si", 0.7886, 0.8463, 0.9275], ["O", 0.5504, 0.7702, 0.5151], ["N", 0.6967, 0.7074, 0.9117], ["Si", 0.9029, 0.7408, 0.5015], ["Si", 0.1025, 0.3621, 0.5646], ["Si", 0.5546, 0.3878, 0.8514], ["Si", 0.4879, 0.4069, 0.5108], ["Si", 0.9826, 0.2519, 0.6864], ["N", 0.0791, 0.3419, 0.7147], ["O", 0.1289, 0.1222, 0.9938], ["Si", 0.1079, 0.6955, 0.6662], ["N", 0.0632, 0.6087, 0.9704], ["O", 0.1141, 0.5544, 0.6418], ["N", 0.2903, 0.2327, 0.6796], ["N", 0.3339, 0.6087, 0.7706], ["N", 0.3159, 0.9742, 0.9628], ["Si", 0.8489, 0.4368, 0.6106], ["N", 0.8514, 0.5892, 0.6207], ["Si", 0.3581, 0.5244, 0.8848], ["O", 0.6877, 0.0615, 0.5432], ["N", 0.0578, 0.7502, 0.6167], ["N", 0.2681, 0.2012, 0.9194], ["O", 0.1634, 0.222, 0.4621], ["Si", 0.0648, 0.9479, 0.5354], ["N", 0.6983, 0.9644, 0.9513], ["N", 0.7837, 0.462, 0.9382], ["N", 0.4519, 0.7674, 0.9402], ["N", 0.3538, 0.9508, 0.8842], ["N", 0.5517, 0.2691, 0.528], ["Si", 0.1076, 0.1888, 0.9125], ["O", 0.4697, 0.3275, 0.6302], ["N", 0.5511, 0.0288, 0.4778], ["Si", 0.7022, 0.7179, 0.7646], ["N", 0.4818, 0.8413, 0.6832], ["Si", 0.7397, 0.8971, 0.8448], ["N", 0.2507, 0.3642, 0.7668], ["Si", 0.7529, 0.2494, 0.6398], ["Si", 0.5462, 0.7436, 0.895], ["Si", 0.9995, 0.3276, 0.8399], ["N", 0.2465, 0.7262, 0.692], ["Si", 0.4479, 0.9325, 0.8418], ["N", 0.9916, 0.2683, 0.9469], ["Si", 0.6244, 0.5452, 0.8035], ["N", 0.7142, 0.7287, 0.7076], ["Si", 0.7437, 0.6659, 0.5904], ["N", 0.3425, 0.602, 0.6136], ["N", 0.4908, 0.148, 0.9188], ["Si", 0.2424, 0.3468, 0.7117], ["N", 0.7732, 0.8299, 0.7959], ["N", 0.8429, 0.7657, 0.5625], ["O", 0.0019, 0.7257, 0.8057], ["N", 0.6336, 0.9452, 0.6221]]}, "structure_after_r2scan": {"lattice_angstrom": [[10.88, 0.0, 0.0], [0.0, 10.88, 0.0], [0.0, 0.0, 31.112]], "sites_fractional": [["Si", 0.9898, 0.9746, 0.4466], ["Si", 0.2732, 0.2934, 0.44], ["Si", 0.9596, 0.5035, 0.4403], ["Si", 0.285, 0.756, 0.4486], ["Si", 0.4737, 0.9851, 0.4339], ["Si", 0.7823, 0.2713, 0.4344], ["Si", 0.4872, 0.4781, 0.4361], ["Si", 0.7764, 0.7757, 0.434], ["Si", 0.1258, 0.4004, 0.3973], ["Si", 0.3673, 0.1365, 0.3947], ["Si", 0.1358, 0.8691, 0.4014], ["Si", 0.3794, 0.627, 0.3958], ["Si", 0.6286, 0.3712, 0.3924], ["Si", 0.8921, 0.1208, 0.3963], ["Si", 0.6236, 0.8797, 0.3926], ["Si", 0.8715, 0.6314, 0.3881], ["Si", 0.0101, 0.2557, 0.3527], ["Si", 0.2476, 0.9995, 0.3526], ["Si", 0.0097, 0.7548, 0.3511], ["Si", 0.2518, 0.5083, 0.3503], ["Si", 0.5009, 0.2479, 0.3498], ["Si", 0.7554, 0.0055, 0.3512], ["Si", 0.503, 0.7496, 0.3502], ["Si", 0.7476, 0.5003, 0.3486], ["Si", 0.125, 0.125, 0.306], ["Si", 0.375, 0.375, 0.306], ["Si", 0.125, 0.625, 0.306], ["Si", 0.375, 0.875, 0.306], ["Si", 0.625, 0.125, 0.306], ["Si", 0.875, 0.375, 0.306], ["Si", 0.625, 0.625, 0.306], ["Si", 0.875, 0.875, 0.306], ["Si", 0.0, 0.0, 0.2623], ["Si", 0.25, 0.25, 0.2623], ["Si", 0.0, 0.5, 0.2623], ["Si", 0.25, 0.75, 0.2623], ["Si", 0.5, 0.0, 0.2623], ["Si", 0.75, 0.25, 0.2623], ["Si", 0.5, 0.5, 0.2623], ["Si", 0.75, 0.75, 0.2623], ["Si", 0.125, 0.375, 0.2186], ["Si", 0.375, 0.125, 0.2186], ["Si", 0.125, 0.875, 0.2186], ["Si", 0.375, 0.625, 0.2186], ["Si", 0.625, 0.375, 0.2186], ["Si", 0.875, 0.125, 0.2186], ["Si", 0.625, 0.875, 0.2186], ["Si", 0.875, 0.625, 0.2186], ["Si", 0.0, 0.25, 0.1748], ["Si", 0.25, 0.0, 0.1748], ["Si", 0.0, 0.75, 0.1748], ["Si", 0.25, 0.5, 0.1748], ["Si", 0.5, 0.25, 0.1748], ["Si", 0.75, 0.0, 0.1748], ["Si", 0.5, 0.75, 0.1748], ["Si", 0.75, 0.5, 0.1748], ["Si", 0.125, 0.125, 0.1311], ["Si", 0.375, 0.375, 0.1311], ["Si", 0.125, 0.625, 0.1311], ["Si", 0.375, 0.875, 0.1311], ["Si", 0.625, 0.125, 0.1311], ["Si", 0.875, 0.375, 0.1311], ["Si", 0.625, 0.625, 0.1311], ["Si", 0.875, 0.875, 0.1311], ["Si", 0.9997, 0.9959, 0.0866], ["Si", 0.2399, 0.2616, 0.0885], ["Si", 0.9992, 0.5028, 0.0831], ["Si", 0.2489, 0.7458, 0.0851], ["Si", 0.4975, 0.9964, 0.0893], ["Si", 0.7534, 0.2491, 0.0876], ["Si", 0.4998, 0.5045, 0.0867], ["Si", 0.7465, 0.7481, 0.087], ["Si", 0.1307, 0.3849, 0.0361], ["Si", 0.364, 0.1243, 0.0525], ["Si", 0.1155, 0.862, 0.0419], ["Si", 0.3692, 0.6159, 0.0388], ["Si", 0.6329, 0.3815, 0.0457], ["Si", 0.8703, 0.1187, 0.0428], ["Si", 0.6059, 0.8587, 0.0444], ["Si", 0.8623, 0.6236, 0.0399], ["Si", 0.0202, 0.2267, 0.0017], ["Si", 0.2297, 0.0162, 0.0079], ["Si", 0.9929, 0.7322, 0.9945], ["Si", 0.2955, 0.4674, 0.9867], ["Si", 0.496, 0.2492, 0.0144], ["Si", 0.7032, 0.0142, 0.0083], ["Si", 0.5057, 0.7192, 0.9929], ["Si", 0.725, 0.5132, 0.9921], ["O", 0.3803, 0.8402, 0.8081], ["N", 0.2067, 0.354, 0.61], ["N", 0.4931, 0.452, 0.5655], ["Si", 0.6265, 0.1408, 0.5063], ["N", 0.566, 0.6825, 0.7907], ["O", 0.4842, 0.0513, 0.8143], ["N", 0.4564, 0.9645, 0.557], ["Si", 0.1781, 0.755, 0.538], ["O", 0.9202, 0.8441, 0.7345], ["Si", 0.8524, 0.3163, 0.9268], ["O", 0.1275, 0.6162, 0.5593], ["N", 0.0523, 0.2054, 0.5595], ["N", 0.0177, 0.2395, 0.7955], ["Si", 0.8649, 0.7658, 0.6951], ["Si", 0.3092, 0.8497, 0.9282], ["Si", 0.5631, 0.9636, 0.6738], ["N", 0.98, 0.9844, 0.7983], ["N", 0.8657, 0.3037, 0.8694], ["Si", 0.3487, 0.0667, 0.9219], ["O", 0.7322, 0.1994, 0.4765], ["N", 0.6048, 0.1392, 0.9969], ["Si", 0.3984, 0.2821, 0.9278], ["Si", 0.3184, 0.8614, 0.6812], ["Si", 0.2059, 0.2114, 0.6352], ["Si", 0.9393, 0.8335, 0.6015], ["Si", 0.4865, 0.8969, 0.5074], ["N", 0.0637, 0.0407, 0.9091], ["Si", 0.7492, 0.2009, 0.869], ["Si", 0.608, 0.1282, 0.8111], ["O", 0.482, 0.085, 0.6798], ["N", 0.0364, 0.8004, 0.5222], ["O", 0.6062, 0.6063, 0.9854], ["N", 0.4053, 0.3446, 0.979], ["N", 0.9921, 0.5903, 0.4852], ["Si", 0.9686, 0.1109, 0.7729], ["N", 0.2905, 0.473, 0.6909], ["N", 0.9847, 0.975, 0.5826], ["Si", 0.0018, 0.599, 0.8388], ["Si", 0.3129, 0.0253, 0.5655], ["Si", 0.978, 0.1197, 0.6013], ["N", 0.658, 0.5002, 0.8577], ["O", 0.486, 0.6062, 0.7027], ["Si", 0.3394, 0.6037, 0.7161], ["Si", 0.1305, 0.1632, 0.5107], ["O", 0.281, 0.4772, 0.8434], ["O", 0.7491, 0.568, 0.777], ["Si", 0.1407, 0.6345, 0.9279], ["N", 0.98, 0.4416, 0.5823], ["Si", 0.4204, 0.1844, 0.6471], ["Si", 0.6355, 0.6402, 0.5061], ["N", 0.3109, 0.1121, 0.6117], ["Si", 0.7553, 0.5645, 0.8955], ["N", 0.5846, 0.8678, 0.8629], ["Si", 0.7381, 0.1307, 0.7205], ["O", 0.8804, 0.3342, 0.6577], ["Si", 0.9301, 0.8433, 0.7865], ["O", 0.6624, 0.1482, 0.7643], ["N", 0.8895, 0.8578, 0.46], ["N", 0.7043, 0.9948, 0.6977], ["Si", 0.6253, 0.1091, 0.9438], ["N", 0.4999, 0.4344, 0.8035], ["N", 0.5538, 0.5227, 0.4839], ["Si", 0.5853, 0.0221, 0.5818], ["Si", 0.42, 0.6969, 0.8082], ["N", 0.2415, 0.6731, 0.4951], ["Si", 0.0889, 0.3641, 0.7719], ["N", 0.4486, 0.3942, 0.8938], ["Si", 0.1329, 0.5488, 0.508], ["N", 0.6204, 0.2487, 0.8435], ["Si", 0.3422, 0.4608, 0.7961], ["Si", 0.4822, 0.5704, 0.6006], ["Si", 0.7713, 0.979, 0.6474], ["N", 0.0574, 0.1683, 0.6466], ["N", 0.8289, 0.1148, 0.6263], ["O", 0.5573, 0.156, 0.6049], ["N", 0.0251, 0.4597, 0.8117], ["N", 0.2729, 0.537, 0.9339], ["O", 0.8751, 0.5922, 0.8665], ["O", 0.267, 0.121, 0.5276], ["N", 0.6038, 0.653, 0.6242], ["N", 0.8966, 0.155, 0.7244], ["N", 0.8634, 0.8559, 0.6493], ["Si", 0.0184, 0.8997, 0.9154], ["O", 0.6877, 0.5845, 0.5509], ["Si", 0.0147, 0.5911, 0.6012], ["O", 0.0987, 0.6023, 0.8783], ["N", 0.045, 0.0386, 0.4946], ["O", 0.872, 0.3831, 0.4504], ["N", 0.3928, 0.3733, 0.4653], ["O", 0.1031, 0.2876, 0.8745], ["N", 0.7592, 0.6866, 0.4792], ["Si", 0.5768, 0.7019, 0.6787], ["N", 0.2161, 0.9017, 0.554], ["O", 0.728, 0.06, 0.8394], ["O", 0.6857, 0.2365, 0.6876], ["Si", 0.5589, 0.3136, 0.586], ["N", 0.3867, 0.8735, 0.4637], ["O", 0.9803, 0.6671, 0.6945], ["N", 0.9244, 0.8297, 0.9564], ["N", 0.737, 0.2016, 0.9227], ["N", 0.8549, 0.8865, 0.883], ["N", 0.1616, 0.795, 0.9217], ["N", 0.7149, 0.3468, 0.604], ["N", 0.4326, 0.6545, 0.8651], ["Si", 0.2594, 0.4841, 0.636], ["N", 0.1641, 0.4047, 0.5196], ["Si", 0.7842, 0.8436, 0.93], ["O", 0.5513, 0.764, 0.5173], ["N", 0.694, 0.7053, 0.9138], ["Si", 0.9026, 0.7352, 0.5032], ["Si", 0.1051, 0.3564, 0.5663], ["Si", 0.5517, 0.3846, 0.8535], ["Si", 0.4871, 0.4011, 0.5127], ["Si", 0.9837, 0.2457, 0.6879], ["N", 0.08, 0.3351, 0.7166], ["O", 0.126, 0.1205, 0.9962], ["Si", 0.1067, 0.6889, 0.6676], ["N", 0.0632, 0.61, 0.9731], ["O", 0.1145, 0.5483, 0.6435], ["N", 0.2925, 0.2264, 0.6808], ["N", 0.3335, 0.6054, 0.7724], ["N", 0.3104, 0.9714, 0.9638], ["Si", 0.849, 0.4309, 0.6115], ["N", 0.8514, 0.5824, 0.6222], ["Si", 0.3551, 0.5231, 0.8863], ["O", 0.687, 0.059, 0.5458], ["N", 0.0571, 0.7437, 0.6184], ["N", 0.2637, 0.1986, 0.9218], ["O", 0.1626, 0.2198, 0.4642], ["Si", 0.0642, 0.943, 0.537], ["N", 0.6954, 0.9639, 0.9532], ["N", 0.7817, 0.4616, 0.9402], ["N", 0.4485, 0.7655, 0.9419], ["N", 0.3527, 0.9486, 0.8855], ["N", 0.5514, 0.2637, 0.5301], ["Si", 0.1034, 0.1864, 0.9139], ["O", 0.4727, 0.3231, 0.6328], ["N", 0.5523, 0.0228, 0.48], ["Si", 0.7015, 0.7132, 0.7663], ["N", 0.4816, 0.834, 0.6841], ["Si", 0.7397, 0.8936, 0.8466], ["N", 0.2505, 0.3599, 0.7685], ["Si", 0.7549, 0.2447, 0.6422], ["Si", 0.5431, 0.7418, 0.8966], ["Si", 0.9975, 0.3241, 0.8414], ["N", 0.2452, 0.7209, 0.6936], ["Si", 0.4473, 0.9303, 0.8431], ["N", 0.9888, 0.2662, 0.9489], ["Si", 0.6231, 0.5408, 0.8052], ["N", 0.7141, 0.7229, 0.7094], ["Si", 0.7441, 0.6588, 0.5919], ["N", 0.3441, 0.5981, 0.6163], ["N", 0.4862, 0.1466, 0.9215], ["Si", 0.2435, 0.3403, 0.7131], ["N", 0.773, 0.825, 0.7982], ["N", 0.8432, 0.7589, 0.5643], ["O", 0.0008, 0.7217, 0.8076], ["N", 0.6338, 0.9398, 0.6238]]}, "definitions": "The barrier for holes is the channel's valence edge less the insulator's, and that for electrons is the insulator's conduction edge less the channel's. By our own rule, the glass's valence edge passes over one filled level for every 20 anions, which in oxides usually puts it 0.2 to 0.7 eV under the highest, and with nitrogen can put it further. Its conduction edge passes over up to as many empty levels that are spread over fewer than ten atoms.", "notes_on_the_results": {"why_null": "Most of this design's stacks have no gap, so charge can cross their interfaces and pin the line-up. The mean barriers are left null, as are those of each stack with no gap."}, "run_times": ["r²SCAN and HSE06 on the channel's crystal in our DFT code (8 atoms): 26 s on 16 vCPUs (Intel Xeon).", "melt, quench and vibrations of the glass with PET-MAD, 6 runs (129 atoms): 2,822 to 3,154 s each on 4 vCPUs (AMD EPYC).", "r²SCAN relaxation of the glass in our DFT code, 5 runs (129 atoms): 83 to 142 s each on 16 vCPUs (AMD EPYC, Intel Xeon).", "levels of the glass in our DFT code, once with HSE06 and twice with dielectric-dependent PBE0, 5 runs (129 atoms): 141 to 441 s each on 16 vCPUs (AMD EPYC, Intel Xeon).", "r²SCAN relaxation of the glass in our DFT code, with no result: 363 s on 16 vCPUs (Intel Xeon).", "melt and quench of the insulator on the channel with PET-MAD, 10 runs (246 atoms): 837 to 1,538 s each on 16 vCPUs (AMD EPYC, Intel Xeon).", "r²SCAN relaxation of the stack in our DFT code, 10 runs (246 atoms): 117 to 325 s each on 16 vCPUs (AMD EPYC, Intel Xeon)."]}